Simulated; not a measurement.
{"formula": "ZnCrP2O7", "space_group": "P-1", "property": "phonon spectrum", "method": {"name": "harmonic phonons by finite displacements in r²SCAN+U", "program": "The DFT code for the forces and phonopy 4.13 for the interpolation, with our own scripts for the force constants and sums", "known_error": "In our tests of r²SCAN on magnetic insulators, mostly with a U, the highest optical frequency at Γ, without any longitudinal shift, was typically 1% from the measured one and at worst 35% (17 crystals), and the entropy, which lacks the spins' part, up to 22% too low (4)."}, "notes": ["The force constants are from frozen waves at 8 distinct wavevectors, on a superlattice that is at least 10 Å across.", "The LO–TO splitting is from Born charges and ε∞ found by perturbation theory with PBEsol+U, on the crystal as relaxed in PBEsol+U, with a U of 2.8 eV on Cr, so the longitudinal modes and the highest frequency are less sure than the rest.", "The optical frequencies at Γ are without the shift of the longitudinal modes.", "The sums over the modes are given whether or not the crystal survives to each temperature, and leave out anharmonicity, thermal expansion and the spins' part.", "An instability between the calculated wavevectors could be missed, as could a weak one to a uniform strain.", "The Debye temperature is that of a Debye spectrum with the same mean frequency, and can lie far from the usual one, which rests on the sound waves.", "The dispersion's lines are in the reciprocal axes of the conventional cell, and run from Γ up to the wave that doubles the primitive cell. A point with * is interpolated, which is least sure for the lowest branches, and can make a real mode imaginary. At ζ = 0 the longitudinal modes have their shift for that direction.", "Wavevectors q are in the reciprocal axes of the conventional cell.", "The remaining notes are on the crystal's structure and ground state.", "In our tests on oxides, the gap in r²SCAN with a U missed measured ones by 0.5 eV on average, and was about as often too wide as too narrow.", "r²SCAN+U can choose the wrong magnetic order, or give one to a crystal that really has none."], "caution": "The crystal's structure or ground state is in some doubt; see the notes after the results.", "values": {"has_imaginary_modes": false, "highest_frequency_cm-1": 1245, "optical_frequencies_at_gamma_cm-1": [85, 97, 102, 108, 117, 130, 131, 139, 147, 153, 160, 171, 180, 186, 187, 202, 206, 225, 233, 246, 277, 289, 293, 313, 338, 342, 346, 361, 368, 380, 381, 409, 417, 418, 432, 481, 494, 523, 527, 527, 542, 550, 562, 580, 582, 588, 602, 722, 726, 932, 941, 1029, 1035, 1042, 1052, 1055, 1065, 1085, 1091, 1136, 1149, 1169, 1178], "highest_longitudinal_frequency_at_gamma_cm-1": 1245, "frequencies_at_zone_boundary_cm-1": {"q = (0, 0, 1/2)": [63, 72, 76, 92, 95, 103, 122, 122, 128, 135, 145, 146, 152, 158, 167, 171, 188, 188, 199, 202, 228, 233, 257, 277, 284, 313, 329, 338, 342, 349, 350, 361, 381, 390, 407, 412, 430, 437, 488, 494, 517, 519, 545, 548, 551, 566, 582, 583, 598, 604, 726, 726, 939, 955, 1028, 1039, 1050, 1059, 1060, 1076, 1081, 1126, 1135, 1169, 1184, 1186], "q = (1/2, 1/2, 0)": [65, 90, 92, 105, 112, 112, 118, 122, 133, 134, 148, 150, 163, 170, 171, 176, 200, 208, 213, 230, 240, 254, 266, 266, 283, 293, 311, 318, 330, 335, 347, 349, 363, 375, 413, 423, 434, 437, 486, 489, 508, 513, 538, 545, 556, 563, 576, 579, 606, 607, 732, 737, 934, 943, 1032, 1035, 1035, 1053, 1062, 1063, 1076, 1100, 1143, 1171, 1195, 1221], "q = (0, 1/2, 0)": [69, 80, 94, 104, 107, 112, 119, 125, 127, 128, 144, 144, 159, 162, 181, 186, 197, 199, 214, 222, 243, 257, 261, 264, 278, 292, 308, 314, 336, 347, 358, 364, 370, 373, 415, 420, 422, 424, 485, 488, 511, 512, 536, 545, 563, 571, 586, 590, 598, 604, 725, 726, 942, 959, 1024, 1028, 1037, 1042, 1061, 1061, 1104, 1120, 1134, 1151, 1206, 1229], "q = (1/2, 0, 1/2)": [72, 94, 95, 99, 104, 113, 117, 122, 128, 139, 141, 151, 151, 164, 172, 176, 177, 182, 193, 199, 213, 227, 252, 274, 292, 298, 319, 337, 342, 343, 358, 363, 376, 380, 418, 418, 427, 450, 478, 481, 510, 510, 539, 544, 560, 564, 570, 582, 600, 601, 731, 742, 955, 976, 1021, 1024, 1047, 1060, 1065, 1070, 1078, 1084, 1139, 1158, 1195, 1197], "q = (1/2, 1/2, 1/2)": [77, 81, 97, 103, 104, 117, 121, 131, 139, 148, 151, 156, 162, 164, 186, 193, 194, 199, 216, 222, 238, 244, 262, 274, 283, 293, 298, 315, 337, 338, 342, 360, 369, 371, 412, 415, 430, 444, 486, 492, 512, 513, 513, 554, 555, 557, 577, 581, 597, 615, 732, 742, 942, 945, 1030, 1037, 1043, 1049, 1063, 1068, 1071, 1091, 1140, 1173, 1183, 1231], "q = (0, 1/2, 1/2)": [79, 86, 96, 99, 110, 110, 118, 127, 135, 142, 144, 148, 154, 165, 179, 190, 202, 221, 221, 225, 240, 248, 262, 267, 268, 292, 300, 321, 326, 344, 347, 358, 372, 394, 406, 417, 426, 436, 483, 492, 515, 517, 526, 532, 561, 564, 587, 591, 600, 616, 719, 732, 949, 964, 1019, 1037, 1043, 1047, 1053, 1060, 1075, 1122, 1143, 1150, 1215, 1222], "q = (1/2, 0, 0)": [81, 87, 92, 96, 106, 106, 114, 123, 127, 127, 137, 143, 157, 161, 170, 170, 178, 188, 193, 202, 224, 239, 239, 250, 293, 306, 323, 333, 339, 345, 361, 367, 381, 384, 418, 426, 429, 441, 477, 481, 513, 519, 522, 536, 559, 564, 589, 594, 595, 604, 723, 742, 952, 961, 1019, 1030, 1052, 1053, 1059, 1075, 1083, 1093, 1145, 1164, 1181, 1199]}, "dispersion_cm-1": {"(ζ, 0, 0)": {"ζ = 0": [0, 0, 0, 85, 99, 102, 108, 122, 130, 131, 139, 148, 153, 165, 171, 180, 187, 188, 206, 213, 225, 234, 252, 277, 289, 293, 319, 339, 346, 348, 361, 368, 380, 383, 410, 417, 422, 432, 481, 495, 525, 527, 528, 550, 562, 574, 582, 583, 602, 604, 726, 729, 941, 959, 1032, 1035, 1044, 1052, 1065, 1069, 1085, 1115, 1136, 1169, 1177, 1194], "ζ = 1/4*": [52, 56, 88, 101, 105, 109, 111, 120, 123, 136, 138, 146, 154, 156, 160, 176, 182, 191, 193, 202, 220, 228, 243, 279, 288, 303, 324, 335, 341, 346, 364, 366, 376, 388, 415, 422, 429, 433, 479, 487, 517, 523, 524, 550, 563, 567, 579, 590, 598, 605, 724, 737, 945, 961, 1026, 1032, 1048, 1053, 1062, 1073, 1081, 1108, 1141, 1165, 1180, 1196], "ζ = 1/2": [81, 87, 92, 96, 106, 106, 114, 123, 127, 127, 137, 143, 157, 161, 170, 170, 178, 188, 193, 202, 224, 239, 239, 250, 293, 306, 323, 333, 339, 345, 361, 367, 381, 384, 418, 426, 429, 441, 477, 481, 513, 519, 522, 536, 559, 564, 589, 594, 595, 604, 723, 742, 952, 961, 1019, 1030, 1052, 1053, 1059, 1075, 1083, 1093, 1145, 1164, 1181, 1199]}, "(0, ζ, 0)": {"ζ = 0": [0, 0, 0, 85, 98, 102, 108, 118, 131, 132, 139, 148, 153, 163, 171, 180, 187, 190, 202, 206, 225, 233, 258, 277, 289, 304, 315, 339, 346, 348, 361, 371, 380, 397, 409, 417, 418, 432, 481, 495, 523, 527, 528, 550, 559, 562, 580, 582, 593, 602, 722, 726, 937, 941, 1029, 1035, 1052, 1054, 1065, 1085, 1089, 1105, 1136, 1161, 1169, 1229], "ζ = 1/4*": [43, 56, 87, 94, 102, 107, 116, 124, 130, 132, 143, 152, 157, 162, 166, 179, 189, 198, 208, 217, 219, 244, 254, 275, 276, 297, 323, 337, 340, 346, 359, 365, 376, 384, 412, 417, 420, 433, 479, 490, 516, 520, 532, 549, 561, 566, 583, 591, 594, 601, 724, 726, 939, 950, 1028, 1034, 1045, 1052, 1056, 1064, 1104, 1114, 1135, 1153, 1190, 1230], "ζ = 1/2": [69, 80, 94, 104, 107, 112, 119, 125, 127, 128, 144, 144, 159, 162, 181, 186, 197, 199, 214, 222, 243, 257, 261, 264, 278, 292, 308, 314, 336, 347, 358, 364, 370, 373, 415, 420, 422, 424, 485, 488, 511, 512, 536, 545, 563, 571, 586, 590, 598, 604, 725, 726, 942, 959, 1024, 1028, 1037, 1042, 1061, 1061, 1104, 1120, 1134, 1151, 1206, 1229]}, "(0, 0, ζ)": {"ζ = 0": [0, 0, 0, 85, 102, 102, 108, 128, 131, 139, 141, 147, 153, 171, 180, 182, 186, 187, 206, 212, 225, 234, 253, 277, 289, 295, 315, 339, 345, 346, 361, 369, 380, 386, 415, 417, 422, 432, 481, 495, 527, 527, 532, 550, 556, 562, 582, 583, 599, 602, 725, 726, 941, 948, 1030, 1035, 1052, 1054, 1065, 1074, 1085, 1125, 1136, 1169, 1177, 1185], "ζ = 1/4*": [35, 43, 69, 90, 96, 102, 106, 124, 132, 137, 138, 154, 157, 166, 171, 175, 187, 188, 201, 206, 226, 235, 256, 276, 285, 305, 324, 336, 342, 350, 356, 364, 381, 388, 410, 416, 425, 436, 485, 495, 519, 524, 539, 550, 553, 564, 582, 583, 598, 603, 725, 726, 940, 952, 1029, 1037, 1051, 1056, 1063, 1075, 1083, 1126, 1135, 1169, 1180, 1186], "ζ = 1/2": [63, 72, 76, 92, 95, 103, 122, 122, 128, 135, 145, 146, 152, 158, 167, 171, 188, 188, 199, 202, 228, 233, 257, 277, 284, 313, 329, 338, 342, 349, 350, 361, 381, 390, 407, 412, 430, 437, 488, 494, 517, 519, 545, 548, 551, 566, 582, 583, 598, 604, 726, 726, 939, 955, 1028, 1039, 1050, 1059, 1060, 1076, 1081, 1126, 1135, 1169, 1184, 1186]}}, "density_of_states": {"bin_width_cm-1": 100, "percent_of_modes": [6, 21, 12, 13, 9, 13, 2, 3, 0, 3, 11, 6, 1]}, "mean_frequency_cm-1": 485, "mean_frequency_by_element_cm-1": {"Zn": 161, "Cr": 225, "P": 645, "O": 523}, "debye_temperature_of_the_mean_frequency_K": 930, "widest_gap_cm-1": 189, "branch_groups": [{"branches": 38, "range_cm-1": [0, 451], "kinetic_energy_percent": {"O": 59, "Zn": 16, "Cr": 15, "P": 11}}, {"branches": 2, "range_cm-1": [475, 496], "kinetic_energy_percent": {"O": 92}}, {"branches": 10, "range_cm-1": [506, 621], "kinetic_energy_percent": {"O": 71, "P": 26}}, {"branches": 2, "range_cm-1": [719, 743], "kinetic_energy_percent": {"P": 55, "O": 44}}, {"branches": 2, "range_cm-1": [932, 996], "kinetic_energy_percent": {"O": 82, "P": 18}}, {"branches": 12, "range_cm-1": [1017, 1245], "kinetic_energy_percent": {"O": 69, "P": 31}}], "zero_point_energy_meV_per_atom": 90.2, "vibrational_free_energy_meV_per_atom": {"50 K": 90, "100 K": 89, "200 K": 81, "298 K": 66, "600 K": -9, "1000 K": -161}, "vibrational_entropy_J_per_K_mol_atoms": {"50 K": 1.1, "100 K": 4.3, "200 K": 11.1, "298 K": 16.9, "600 K": 30.3, "1000 K": 41.9}, "isochoric_heat_capacity_J_per_K_mol_atoms": {"50 K": 2.6, "100 K": 6.9, "200 K": 12.9, "298 K": 16.4, "600 K": 21.6, "1000 K": 23.5}, "isochoric_specific_heat_at_298_K_J_per_g_K": 0.621, "mean_on_site_force_constant_N_per_m": {"Zn": 125, "Cr": 211, "P": 1010, "O": 366}, "rms_displacement_along_one_axis_at_298_K_Å": {"Zn": 0.089, "Cr": 0.089, "P": 0.068, "O": 0.095}, "rms_displacement_along_one_axis_at_0_K_Å": {"Zn": 0.044, "Cr": 0.045, "P": 0.039, "O": 0.058}, "rms_displacement_by_axis_at_298_K_Å": {"Zn": {"a": 0.082, "b": 0.079, "c": 0.101}, "Cr": {"a": 0.083, "b": 0.068, "c": 0.108}, "P": {"a": 0.071, "b": 0.063, "c": 0.072}, "O": {"a": 0.094, "b": 0.089, "c": 0.101}}}, "structure": {"cell": {"a": 5.427, "b": 6.427, "c": 7.469, "alpha": 80.75, "beta": 87.35, "gamma": 71.97}, "sites": [["Zn", "2i", 0.1729, 0.3446, 0.3558], ["Cr", "2i", 0.2185, 0.8413, 0.824], ["P", "2i", 0.2787, 0.8002, 0.3826], ["P", "2i", 0.3146, 0.3144, 0.9078], ["O", "2i", 0.1068, 0.6512, 0.4296], ["O", "2i", 0.1177, 0.0426, 0.3236], ["O", "2i", 0.1429, 0.5457, 0.8278], ["O", "2i", 0.1967, 0.136, 0.8911], ["O", "2i", 0.4044, 0.3086, 0.1004], ["O", "2i", 0.4197, 0.7226, 0.2022], ["O", "2i", 0.4706, 0.7779, 0.5294]], "relaxed_in": "r²SCAN+U (U = 1 eV on Cr)", "starting_structure": "a calculated one from the Materials Project"}, "ground_state": {"method": "r²SCAN+U", "program": "dft", "energy_above_hull_meV_per_atom": 28, "magnetic_order": "ferromagnetic", "kind_of_order_is_decided_in_this_method": false}, "notes_on_the_results": {"notes": ["The zone's boundary is listed only where a wave doubles the cell. The softest mode there has 37% of its kinetic energy on O, 34% on Zn, 18% on P and 11% on Cr, and moves the atoms mostly along b.", "The forces are those of its calculated ferromagnetic order at 0 K.", "The remaining notes are on the crystal's structure and ground state.", "The magnetic order is undecided, since the lowest states are too close to rank with confidence.", "The gap depends on the order: in r²SCAN+U and on the same k-points, another state, with opposed spins and no net moment, has a gap that is 0.20 eV wider."]}, "run_times": {"this_property": ["r²SCAN+U single point, 298 runs (spin-polarised): from 17 s (22 atoms, 96 k-points) to 85 s (44 atoms, 48 k-points) on 16 vCPUs (AMD EPYC), summing to 4.4 h.", "PBEsol+U single point (22 atoms, 48 k-points, spin-polarised): 6 s on 16 vCPUs (AMD EPYC).", "PBEsol+U single point, 4 runs (22 atoms, spin-polarised): from 13 s (24 k-points, light settings) to 40 s (168 k-points) on 4 vCPUs, summing to 90 s.", "PBEsol+U search for the lowest filling of the orbitals, 2 runs (22 atoms, 12 k-points, spin-polarised, light settings): 14 to 26 s each on 4 vCPUs (Intel Xeon).", "PBEsol+U relaxation (22 atoms, 48 k-points, spin-polarised, 6 steps): 1.7 min on 4 vCPUs (Intel Xeon Platinum 8488C).", "PBEsol+U single point with band energies, 2 runs (22 atoms, 168 k-points, spin-polarised): 61 s (bands at 156 k-points) and 96 s (bands at 16 k-points) on 4 vCPUs.", "PBEsol+U DFPT permittivity and Born charges with their ground state (22 atoms, 75 k-points, 144-point k-mesh for the field's response in a reduced basis, spin-polarised): 2.7 min on 16 vCPUs (AMD EPYC 9R45).", "phonopy, phonon spectrum and thermal properties from given force constants (22 atoms): 12 s on 4 vCPUs (AMD EPYC).", "phonopy, phonon density of states from given force constants (22 atoms): 6 s on 4 vCPUs (AMD EPYC).", "phonopy, phonon dispersion from given force constants (22 atoms): 3 s on 4 vCPUs (AMD EPYC).", "Together these used 71 vCPU-hours."]}}